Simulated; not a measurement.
{"formula": "Ti3IrPdIn3", "space_group": "P-6", "property": "magnetic moments under pressure", "method": {"name": "r²SCAN, from cells of slightly less and more volume with the shape and atoms relaxed, at 0 K", "program": "dft", "known_error": "In our tests of r²SCAN on three strongly magnetic metals, the net moment's fall with pressure was within 12% of the measured one in two of them, but three times too small in YFe₂, and in 29 crystals whose d ln m/d ln V was 1 or more, another meta-GGA found no magnetic order in half, and typically differed by a factor of two in the rest."}, "notes": ["The values leave out spin–orbit coupling."], "caution": "Some of these results are doubtful; see the notes after them.", "values": {"log_moment_slope_with_log_volume": null, "hydrostatic_bulk_modulus_GPa": null}, "structure": {"cell": {"a": 7.384, "c": 3.036}, "sites": [["Ti", "3j", 0.0696, 0.3196, 0], ["Ir", "1b", 0, 0, 0.5], ["Pd", "1d", "1/3", "2/3", 0.5], ["In", "3k", 0.4324, 0.3415, 0.5]], "relaxed_in": "r²SCAN", "starting_structure": "a calculated one from the Open Quantum Materials Database"}, "ground_state": {"method": "r²SCAN", "program": "dft", "energy_above_hull_meV_per_atom": 12, "magnetic_order": "ferrimagnetic", "kind_of_order_is_decided_in_this_method": false}, "notes_on_the_results": {"notes": ["Under pressure the cell's shape doesn't follow smoothly, so the numbers that follow may be far off, and don't count as results. With 2% less and more volume (steps of 0.02 in ln V), and the shape and atoms relaxed, in the same magnetic order, the pressure changes by +2.73 and −2.46 GPa, which is a bulk modulus of 130 GPa. Each 1% of volume changes a by 0.35% and c by 0.30%. The integral of the spin density's size, which is 0.15 μB per atom, changes by −6.17% when squeezed and by +6.31% when stretched, so d ln m/d ln V is 3.12. The net moment changes by +0.012 and −0.010 μB per formula unit.", "The remaining notes are on the crystal's structure and ground state.", "DFT often gives a metal weak moments that the real one lacks, so this one's may not be real.", "In its magnetic order, a distortion strains the crystal by up to 0.3% and shifts atoms by up to 0.04 Å, which is averaged out in the structure that is given."]}, "run_times": {"this_property": ["r²SCAN relaxation in a fixed cell, 9 runs (8 atoms, 624 k-points, spin-polarised): from 74 s (3 steps) to 4.3 min (11 steps) on 16 vCPUs (AMD EPYC), summing to 21 min."]}}